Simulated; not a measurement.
{"formula": "Sc3GaN", "space_group": "Pm-3m", "property": "phonon spectrum", "method": {"name": "harmonic phonons by finite displacements in r²SCAN", "program": "The DFT code for the forces and phonopy 4.13 for the interpolation, with our own scripts for the force constants and sums", "known_error": "In our tests on crystals that r²SCAN makes metals without moments, the entropy at 298 K was typically 2% from the measured one and at worst 13% too low (13 crystals), the highest optical frequency at Γ, without any longitudinal shift, typically 4% and at worst 14% (14), and the zone's boundary wasn't tested."}, "notes": ["The force constants are from frozen waves at 6 distinct wavevectors, on a superlattice that is at least 15 Å across.", "The electrons are smeared by 0.15 eV, which weakens any anomaly that comes from the Fermi surface.", "The sums over the modes are given whether or not the crystal survives to each temperature, and leave out anharmonicity, thermal expansion and the electrons' part.", "The k-points can move a metal's low modes far: in our tests a denser mesh raised one by half in one metal, and made a large imaginary one real in another.", "An instability that the Fermi surface causes between the calculated wavevectors could be missed, as could a weak one to a uniform strain.", "The Debye temperature is that of a Debye spectrum with the same mean frequency, and can lie far from the usual one, which rests on the sound waves.", "The dispersion's lines are in the reciprocal axes of the conventional cell, and run from Γ up to the wave that doubles the primitive cell. A point with * is interpolated, which is least sure for the lowest branches, and can make a real mode imaginary."], "values": {"has_imaginary_modes": false, "highest_frequency_cm-1": 539, "optical_frequencies_at_gamma_cm-1": [150, 150, 150, 218, 218, 218, 302, 302, 302, 530, 530, 530], "frequencies_at_zone_boundary_cm-1": {"M": [78, 137, 138, 138, 185, 185, 197, 197, 225, 232, 276, 369, 514, 520, 520], "R": [94, 94, 94, 145, 145, 145, 249, 249, 249, 283, 283, 408, 508, 508, 508], "X": [128, 128, 148, 149, 149, 169, 201, 203, 203, 279, 279, 323, 516, 516, 539]}, "dispersion_cm-1": {"(ζ, 0, 0)": {"ζ = 0": [0, 0, 0, 150, 150, 150, 218, 218, 218, 302, 302, 302, 530, 530, 530], "ζ = 1/8*": [43, 43, 70, 151, 151, 156, 211, 216, 216, 298, 298, 306, 528, 528, 528], "ζ = 1/4*": [82, 82, 118, 153, 153, 174, 195, 211, 211, 291, 291, 314, 523, 523, 528], "ζ = 3/8*": [113, 113, 141, 153, 153, 177, 193, 205, 205, 283, 283, 321, 518, 518, 534], "ζ = 1/2": [128, 128, 148, 149, 149, 169, 201, 203, 203, 279, 279, 323, 516, 516, 539]}, "(ζ, ζ, 0)": {"ζ = 0": [0, 0, 0, 150, 150, 150, 218, 218, 218, 302, 302, 302, 530, 530, 530], "ζ = 1/8*": [59, 61, 93, 152, 154, 160, 207, 213, 214, 295, 297, 309, 526, 526, 527], "ζ = 1/4": [102, 107, 139, 154, 158, 176, 188, 204, 219, 277, 288, 328, 519, 520, 522], "ζ = 3/8*": [100, 132, 136, 141, 171, 189, 191, 193, 228, 251, 280, 355, 516, 518, 520], "ζ = 1/2": [78, 137, 138, 138, 185, 185, 197, 197, 225, 232, 276, 369, 514, 520, 520]}, "(ζ, ζ, ζ)": {"ζ = 0": [0, 0, 0, 150, 150, 150, 218, 218, 218, 302, 302, 302, 530, 530, 530], "ζ = 1/8*": [72, 72, 109, 154, 154, 166, 203, 212, 212, 294, 294, 312, 524, 524, 525], "ζ = 1/4*": [115, 115, 144, 147, 147, 164, 215, 217, 217, 281, 281, 342, 515, 515, 518], "ζ = 3/8*": [109, 109, 118, 142, 142, 145, 239, 239, 242, 280, 280, 385, 510, 510, 512], "ζ = 1/2": [94, 94, 94, 145, 145, 145, 249, 249, 249, 283, 283, 408, 508, 508, 508]}}, "density_of_states": {"bin_width_cm-1": 40, "percent_of_modes": [0, 1, 8, 25, 10, 15, 8, 7, 4, 2, 0, 0, 14, 6]}, "mean_frequency_cm-1": 261, "mean_frequency_by_element_cm-1": {"Sc": 226, "Ga": 138, "N": 491}, "debye_temperature_of_the_mean_frequency_K": 501, "widest_gap_cm-1": 100, "branch_groups": [{"branches": 12, "range_cm-1": [0, 408], "kinetic_energy_percent": {"Sc": 72, "Ga": 25}}, {"branches": 3, "range_cm-1": [508, 539], "kinetic_energy_percent": {"N": 90, "Sc": 10}}], "zero_point_energy_meV_per_atom": 48.6, "vibrational_free_energy_meV_per_atom": {"50 K": 48, "100 K": 47, "200 K": 34, "298 K": 13, "600 K": -91, "1000 K": -288}, "vibrational_entropy_J_per_K_mol_atoms": {"50 K": 1.3, "100 K": 6.3, "200 K": 16.7, "298 K": 24.7, "600 K": 40.7, "1000 K": 53.1}, "isochoric_heat_capacity_J_per_K_mol_atoms": {"50 K": 3.8, "100 K": 11.1, "200 K": 18.5, "298 K": 21.4, "600 K": 23.9, "1000 K": 24.6}, "isochoric_specific_heat_at_298_K_J_per_g_K": 0.49, "mean_on_site_force_constant_N_per_m": {"Sc": 156, "Ga": 81, "N": 205}, "rms_displacement_along_one_axis_at_298_K_Å": {"Sc": 0.074, "Ga": 0.079, "N": 0.064}, "rms_displacement_along_one_axis_at_0_K_Å": {"Sc": 0.044, "Ga": 0.043, "N": 0.051}}, "structure": {"cell": {"a": 4.369}, "sites": [["Sc", "3c", 0, 0.5, 0.5], ["Ga", "1a", 0, 0, 0], ["N", "1b", 0.5, 0.5, 0.5]], "relaxed_in": "r²SCAN", "starting_structure": "a calculated one, made by putting other elements into a structure from the Materials Project or the Crystallography Open Database and relaxing it with the learned potential PET-OMat"}, "ground_state": {"method": "r²SCAN", "program": "dft", "energy_above_hull_meV_per_atom": 0, "magnetic_order": "none"}, "notes_on_the_results": {"notes": ["The zone's boundary is listed only where a wave doubles the cell. The softest mode there has 100% of its kinetic energy on Sc. Sc moves furthest."]}, "run_times": {"this_property": ["r²SCAN single point (5 atoms, 1,024 k-points): 10 s on 4 vCPUs (Intel Xeon).", "r²SCAN single point, 15 runs: from 9 s (5 atoms, 1,024 k-points) to 87 s (20 atoms, 256 k-points) on 16 vCPUs, summing to 6.8 min.", "phonopy, phonon spectrum and thermal properties from given force constants (5 atoms): 1 s on 4 vCPUs (AMD EPYC).", "phonopy, phonon density of states from given force constants (5 atoms): 2 s on 4 vCPUs (AMD EPYC).", "phonopy, phonon dispersion from given force constants (5 atoms): 2 s on 4 vCPUs (AMD EPYC).", "Together these used 1.8 vCPU-hours."]}}